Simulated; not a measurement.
{"formula": "LaMgAu2Ga2", "space_group": "P-3m1", "property": "orbital make-up of the electronic states", "method": {"name": "r²SCAN, with Löwdin's projections of the states", "program": "our DFT code", "known_error": "In our tests on 61 crystals, our DFT code and VASP agreed within 0.05 eV on a centre and 1 point on a share nine times in ten, but another choice of orbitals often changes a share by 10 to 60% of itself, and typically moves a centre by 0.1 eV, or by 0.3 for an early metal's d and 0.7 for a metal's p."}, "notes": ["Our DFT code projects the states on free atoms' orbitals, made orthogonal by Löwdin's method, and our own script averages over energy, so counts and shares are approximate.", "A shell's centre is the mean energy of the middle 80% of its filled states, over all its element's atoms, and its marks are the means around their 10% and 90% points. Its count includes its share of the bonds, so a formally empty shell has one too.", "Energies are from the Fermi level, and states are counted down to −12 eV, or −17 for La 5d, Ga 4s and Ga 4p. A shell may have gaps between its marks, so its centre is a mean and needn't be a level. Weight in a distant band can pull a mark far out, and the centre too.", "Densities of states are of both spins, and are converged to about 5%, except beside narrow peaks and in dips. Those at the Fermi level are averaged over about 0.1 eV, so beside a steep edge they take in its tail.", "The rest of the states lies in shells that aren't named, such as most elements' outer s, or in no orbital, as between the atoms. Most metals' empty p shells aren't projected on, so their neighbours' counts and shares take in part of that weight.", "The d shell of La is wide enough to take in part of the neighbours' states, so its weight in the filled states and at the Fermi level can be too high.", "The f shell of La is empty in the free atom, so its count is mixed in from other states, and its weight in the filled states and at the Fermi level depends much on the projection.", "These states are calculated without spin–orbit coupling, which would split Au 5d."], "values": {"filled_shells": {"La 5d": {"electrons_per_atom": 2.1, "centre_eV": -2.26, "lower_mark_eV": -6.6, "upper_mark_eV": -0.2}, "La 4f": {"electrons_per_atom": 0.1, "centre_eV": -1.79, "lower_mark_eV": -5.3, "upper_mark_eV": -0.2}, "Au 5d": {"electrons_per_atom": 9.6, "centre_eV": -5.15, "lower_mark_eV": -6.2, "upper_mark_eV": -4.0}, "Ga 4s": {"electrons_per_atom": 1.4, "centre_eV": -6.54, "lower_mark_eV": -8.9, "upper_mark_eV": -2.2}, "Ga 4p": {"electrons_per_atom": 2.7, "centre_eV": -2.75, "lower_mark_eV": -6.4, "upper_mark_eV": -0.4}}, "states_at_the_fermi_level_per_eV_per_atom": 0.47, "mean_states_per_eV_per_atom_in_ranges_from_the_fermi_level": {"−1.5 to 0 eV": 0.46, "−0.3 to 0 eV": 0.52, "0 to 0.3 eV": 0.47, "0 to 1.5 eV": 0.34}, "shares_at_the_fermi_level_percent": {"Ga 4p": 40, "La 5d": 38, "Au 5d": 7, "La 4f": 3, "Ga 4s": 2, "the rest": 10}, "states_at_the_fermi_level_per_eV_per_atom_of_its_element": {"La 5d": 1.05, "La 4f": 0.091, "Au 5d": 0.1, "Ga 4s": 0.026, "Ga 4p": 0.56}}, "structure": {"cell": {"a": 4.454, "c": 7.251}, "sites": [["La", "1a", 0, 0, 0], ["Mg", "1b", 0, 0, 0.5], ["Au", "2d", "1/3", "2/3", 0.307], ["Ga", "2d", "1/3", "2/3", 0.7109]], "relaxed_in": "r²SCAN", "starting_structure": "a calculated one from the Alexandria database"}, "ground_state": {"method": "r²SCAN", "program": "our DFT code", "energy_above_hull_meV_per_atom": 24, "magnetic_order": "none"}, "notes_on_the_results": {"notes": ["Within 1.5 eV of the Fermi level the density of states, per eV and atom and averaged over about 0.1 eV, is highest (0.57) at −0.30 eV. It stays above half of that from −2.18 to +1.08 eV, which reaches beyond those 1.5 eV. Within 1.5 eV of the Fermi level it is lowest (0.13) at +1.30 eV."]}, "run_times": {"this_property": ["Our DFT code, r²SCAN single point with density of states (6 atoms, 405 k-points, 2,601-point k-mesh for the density of states): 12 s on 16 vCPUs (AMD EPYC)."]}}